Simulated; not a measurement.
{"material": "amorphous Si₀.₆B₀.₄O₁.₈ on 4H-SiC", "family": "amorphous insulators on GaN and silicon carbide", "design": {"channel": "4H-SiC", "host": "Si", "guest": "B", "share": 0.4, "nitrogen": 0}, "what": "one periodic stack of amorphous Si₀.₆B₀.₄O₁.₈ and 4H-SiC(0001), with two interfaces", "formula": "B16C120H24O84Si144", "method": "Quenched from the melt with the learned potential PET-MAD, and partly relaxed in r²SCAN with the channel's inner planes held. The barriers use this stack's line-up, HSE06 edges for the channel, and dielectric-dependent PBE0 edges for the vibrating glass. The channel is two mirrored halves, whose backs are capped with hydrogen and face each other across a gap.", "check_against_measurements": {"summary": "Barriers for holes were compared with 18 photoemission values from three groups, mostly of simple oxides on GaN. A change of insulator within one group's values was 0.63 eV off, against 1.03 eV for predicting no change, but among the metal oxides alone it was hardly better than predicting no change. Barriers for electrons failed the same check (1.6 eV off, no better than no change), and oxynitrides, the interface's own dipole and the other properties are unchecked.", "properties": {"barrier for holes": {"bar": "missed, with an error in a change of 0.63 eV, where 0.5 was allowed and predicting no change gives 1.03", "least_change_taken_as_resolved": "0.65 eV"}}, "failed": {"barrier for electrons": "an error in a change of 1.63 eV, against a bar of 0.50 and 1.60 for predicting no change"}}, "known_limit": "Against 12 measured cases on GaN and SiC, ten of this method's conduction edges were within about 0.8 eV, as often high as low. MgO's was about 3 eV too low, and that of an oxide of Al and Ti 1.5 eV too high. So a change in the barrier for electrons between insulators was no better than predicting none.", "caveats": ["By our own rule, a cell is partly crystallised if its cations' strongest Bragg peak is over half a perfect crystal's. Glassy ones have 0.15 to 0.4 of it, and some lie between.", "The hybrid's gaps of these glasses can miss those of real films by about 2 eV either way. Silica's is 9.9 eV against a measured 8.9 (Afanas'ev and Stesmans, 2000), and MgO's barriers on GaN are 2.3 eV for holes and 0.1 for electrons, against a measured 1.2 and 2.8 (Supardan and colleagues, 2019)."], "against_photoemission": "This very pair wasn't compared. In the check's SiO₂ on 4H-SiC, the insulator's conduction edge over the channel's valence edge is 0.13 eV above one group's measured value, and the barrier for holes is 0.88 eV above one group's measured value. This design may miss by another amount.", "quench_ps": 13.8, "partly_crystallised": false, "strongest_bragg_peak_of_the_cations": 0.234, "barriers_ev": {"electrons": 3.307, "holes": 3.95}, "r2scan_gap_at_one_k_point_ev": 3.018, "largest_force_left_ev_angstrom": 0.112, "structure_from_learned_potential": {"lattice_angstrom": [[9.228, 5.328, 0.0], [-9.228, 5.328, 0.0], [0.0, 0.0, 46.34]], "sites_fractional": [["Si", 0.9966, 0.5031, 0.5924], ["Si", 0.1607, 0.8346, 0.5904], ["Si", 0.9982, 0.9938, 0.592], ["Si", 0.1687, 0.3349, 0.5906], ["Si", 0.3347, 0.6723, 0.5914], ["Si", 0.3288, 0.1742, 0.5925], ["Si", 0.5004, 0.5024, 0.5884], ["Si", 0.6609, 0.8315, 0.5916], ["Si", 0.4982, 0.0079, 0.5933], ["Si", 0.6654, 0.3385, 0.5913], ["Si", 0.8279, 0.6661, 0.5896], ["Si", 0.8367, 0.1664, 0.5919], ["C", 0.1654, 0.6682, 0.5787], ["C", 0.3308, 0.0052, 0.5794], ["C", 0.1613, 0.1648, 0.5777], ["C", 0.3333, 0.5039, 0.5774], ["C", 0.4991, 0.8405, 0.5781], ["C", 0.4974, 0.3328, 0.5769], ["C", 0.6646, 0.6697, 0.5761], ["C", 0.8318, 0.9973, 0.5789], ["C", 0.6684, 0.1704, 0.5796], ["C", 0.8321, 0.501, 0.5771], ["C", 0.9951, 0.8308, 0.5764], ["C", 0.001, 0.3368, 0.5789], ["Si", 0.1663, 0.6666, 0.5374], ["Si", 0.3332, 0.0014, 0.5377], ["Si", 0.1655, 0.1658, 0.5371], ["Si", 0.3333, 0.5009, 0.5368], ["Si", 0.4999, 0.8351, 0.5373], ["Si", 0.4993, 0.3326, 0.5367], ["Si", 0.6665, 0.6676, 0.5362], ["Si", 0.8331, 0.9991, 0.5375], ["Si", 0.6669, 0.1672, 0.5377], ["Si", 0.8333, 0.5, 0.5368], ["Si", 0.9989, 0.8329, 0.5364], ["Si", 0.0001, 0.3341, 0.5375], ["C", 0.1667, 0.5, 0.5236], ["C", 0.3333, 0.8333, 0.5236], ["C", 0.1667, 1.0, 0.5236], ["C", 0.3333, 0.3333, 0.5236], ["C", 0.5, 0.6667, 0.5236], ["C", 0.5, 0.1667, 0.5236], ["C", 0.6667, 0.5, 0.5236], ["C", 0.8333, 0.8333, 0.5236], ["C", 0.6667, 1.0, 0.5236], ["C", 0.8333, 0.3333, 0.5236], ["C", 0.0, 0.6667, 0.5236], ["C", 0.0, 0.1667, 0.5236], ["Si", 0.1667, 0.5, 0.4827], ["Si", 0.3333, 0.8333, 0.4827], ["Si", 0.1667, 1.0, 0.4827], ["Si", 0.3333, 0.3333, 0.4827], ["Si", 0.5, 0.6667, 0.4827], ["Si", 0.5, 0.1667, 0.4827], ["Si", 0.6667, 0.5, 0.4827], ["Si", 0.8333, 0.8333, 0.4827], ["Si", 0.6667, 1.0, 0.4827], ["Si", 0.8333, 0.3333, 0.4827], ["Si", 0.0, 0.6667, 0.4827], ["Si", 0.0, 0.1667, 0.4827], ["C", 0.1667, 0.6667, 0.4691], ["C", 0.3333, 0.0, 0.4691], ["C", 0.1667, 0.1667, 0.4691], ["C", 0.3333, 0.5, 0.4691], ["C", 0.5, 0.8333, 0.4691], ["C", 0.5, 0.3333, 0.4691], ["C", 0.6667, 0.6667, 0.4691], ["C", 0.8333, 0.0, 0.4691], ["C", 0.6667, 0.1667, 0.4691], ["C", 0.8333, 0.5, 0.4691], ["C", 0.0, 0.8333, 0.4691], ["C", 0.0, 0.3333, 0.4691], ["Si", 0.1667, 0.6667, 0.4284], ["Si", 0.3333, 0.0, 0.4284], ["Si", 0.1667, 0.1667, 0.4284], ["Si", 0.3333, 0.5, 0.4284], ["Si", 0.5, 0.8333, 0.4284], ["Si", 0.5, 0.3333, 0.4284], ["Si", 0.6667, 0.6667, 0.4284], ["Si", 0.8333, 0.0, 0.4284], ["Si", 0.6667, 0.1667, 0.4284], ["Si", 0.8333, 0.5, 0.4284], ["Si", 0.0, 0.8333, 0.4284], ["Si", 0.0, 0.3333, 0.4284], ["C", 1.0, 0.5, 0.4149], ["C", 0.1667, 0.8333, 0.4149], ["C", 0.0, 0.0, 0.4149], ["C", 0.1667, 0.3333, 0.4149], ["C", 0.3333, 0.6667, 0.4149], ["C", 0.3333, 0.1667, 0.4149], ["C", 0.5, 0.5, 0.4149], ["C", 0.6667, 0.8333, 0.4149], ["C", 0.5, 1.0, 0.4149], ["C", 0.6667, 0.3333, 0.4149], ["C", 0.8333, 0.6667, 0.4149], ["C", 0.8333, 0.1667, 0.4149], ["Si", 1.0, 0.5, 0.374], ["Si", 0.1667, 0.8333, 0.374], ["Si", 0.0, 0.0, 0.374], ["Si", 0.1667, 0.3333, 0.374], ["Si", 0.3333, 0.6667, 0.374], ["Si", 0.3333, 0.1667, 0.374], ["Si", 0.5, 0.5, 0.374], ["Si", 0.6667, 0.8333, 0.374], ["Si", 0.5, 1.0, 0.374], ["Si", 0.6667, 0.3333, 0.374], ["Si", 0.8333, 0.6667, 0.374], ["Si", 0.8333, 0.1667, 0.374], ["C", 0.1667, 0.6667, 0.3604], ["C", 0.3333, 0.0, 0.3604], ["C", 0.1667, 0.1667, 0.3604], ["C", 0.3333, 0.5, 0.3604], ["C", 0.5, 0.8333, 0.3604], ["C", 0.5, 0.3333, 0.3604], ["C", 0.6667, 0.6667, 0.3604], ["C", 0.8333, 0.0, 0.3604], ["C", 0.6667, 0.1667, 0.3604], ["C", 0.8333, 0.5, 0.3604], ["C", 0.0, 0.8333, 0.3604], ["C", 0.0, 0.3333, 0.3604], ["H", 0.1667, 0.6667, 0.3373], ["H", 0.3333, 0.0, 0.3373], ["H", 0.1667, 0.1667, 0.3373], ["H", 0.3333, 0.5, 0.3373], ["H", 0.5, 0.8333, 0.3373], ["H", 0.5, 0.3333, 0.3373], ["H", 0.6667, 0.6667, 0.3373], ["H", 0.8333, 0.0, 0.3373], ["H", 0.6667, 0.1667, 0.3373], ["H", 0.8333, 0.5, 0.3373], ["H", 0.0, 0.8333, 0.3373], ["H", 0.0, 0.3333, 0.3373], ["Si", 0.0016, 0.5003, 0.0006], ["Si", 0.1663, 0.8344, 0.9994], ["Si", 0.9991, 0.9994, 0.0009], ["Si", 0.1652, 0.3332, 0.0012], ["Si", 0.3422, 0.6643, 0.9996], ["Si", 0.3275, 0.1625, 0.9986], ["Si", 0.5011, 0.4983, 0.0004], ["Si", 0.6666, 0.8447, 0.9989], ["Si", 0.5002, 0.003, 0.0003], ["Si", 0.6677, 0.3341, 0.0001], ["Si", 0.8314, 0.6664, 0.0007], ["Si", 0.8396, 0.1735, 0.0004], ["C", 0.1717, 0.6684, 0.0116], ["C", 0.3328, 0.0005, 0.0132], ["C", 0.166, 0.1666, 0.0138], ["C", 0.3346, 0.4968, 0.014], ["C", 0.4997, 0.8361, 0.0138], ["C", 0.4977, 0.3292, 0.013], ["C", 0.6654, 0.6722, 0.0127], ["C", 0.835, 0.0039, 0.0133], ["C", 0.6693, 0.1686, 0.013], ["C", 0.8343, 0.5007, 0.014], ["C", 0.9991, 0.8318, 0.0139], ["C", 0.0019, 0.3362, 0.0154], ["Si", 0.1679, 0.6673, 0.0537], ["Si", 0.3332, 0.0003, 0.0541], ["Si", 0.1669, 0.1668, 0.0544], ["Si", 0.3336, 0.4993, 0.0546], ["Si", 0.4998, 0.8336, 0.0544], ["Si", 0.499, 0.332, 0.0541], ["Si", 0.6663, 0.6682, 0.054], ["Si", 0.8335, 0.0005, 0.0543], ["Si", 0.6673, 0.1673, 0.0542], ["Si", 0.8335, 0.4999, 0.0545], ["Si", 0.9997, 0.8328, 0.0545], ["Si", 0.0001, 0.3336, 0.0551], ["C", 0.1667, 0.5, 0.0678], ["C", 0.3333, 0.8333, 0.0678], ["C", 0.1667, 1.0, 0.0678], ["C", 0.3333, 0.3333, 0.0678], ["C", 0.5, 0.6667, 0.0678], ["C", 0.5, 0.1667, 0.0678], ["C", 0.6667, 0.5, 0.0678], ["C", 0.8333, 0.8333, 0.0678], ["C", 0.6667, 1.0, 0.0678], ["C", 0.8333, 0.3333, 0.0678], ["C", 0.0, 0.6667, 0.0678], ["C", 0.0, 0.1667, 0.0678], ["Si", 0.1667, 0.5, 0.1087], ["Si", 0.3333, 0.8333, 0.1087], ["Si", 0.1667, 1.0, 0.1087], ["Si", 0.3333, 0.3333, 0.1087], ["Si", 0.5, 0.6667, 0.1087], ["Si", 0.5, 0.1667, 0.1087], ["Si", 0.6667, 0.5, 0.1087], ["Si", 0.8333, 0.8333, 0.1087], ["Si", 0.6667, 1.0, 0.1087], ["Si", 0.8333, 0.3333, 0.1087], ["Si", 0.0, 0.6667, 0.1087], ["Si", 0.0, 0.1667, 0.1087], ["C", 0.1667, 0.6667, 0.1223], ["C", 0.3333, 0.0, 0.1223], ["C", 0.1667, 0.1667, 0.1223], ["C", 0.3333, 0.5, 0.1223], ["C", 0.5, 0.8333, 0.1223], ["C", 0.5, 0.3333, 0.1223], ["C", 0.6667, 0.6667, 0.1223], ["C", 0.8333, 0.0, 0.1223], ["C", 0.6667, 0.1667, 0.1223], ["C", 0.8333, 0.5, 0.1223], ["C", 0.0, 0.8333, 0.1223], ["C", 0.0, 0.3333, 0.1223], ["Si", 0.1667, 0.6667, 0.163], ["Si", 0.3333, 0.0, 0.163], ["Si", 0.1667, 0.1667, 0.163], ["Si", 0.3333, 0.5, 0.163], ["Si", 0.5, 0.8333, 0.163], ["Si", 0.5, 0.3333, 0.163], ["Si", 0.6667, 0.6667, 0.163], ["Si", 0.8333, 0.0, 0.163], ["Si", 0.6667, 0.1667, 0.163], ["Si", 0.8333, 0.5, 0.163], ["Si", 0.0, 0.8333, 0.163], ["Si", 0.0, 0.3333, 0.163], ["C", 1.0, 0.5, 0.1765], ["C", 0.1667, 0.8333, 0.1765], ["C", 0.0, 0.0, 0.1765], ["C", 0.1667, 0.3333, 0.1765], ["C", 0.3333, 0.6667, 0.1765], ["C", 0.3333, 0.1667, 0.1765], ["C", 0.5, 0.5, 0.1765], ["C", 0.6667, 0.8333, 0.1765], ["C", 0.5, 1.0, 0.1765], ["C", 0.6667, 0.3333, 0.1765], ["C", 0.8333, 0.6667, 0.1765], ["C", 0.8333, 0.1667, 0.1765], ["Si", 1.0, 0.5, 0.2173], ["Si", 0.1667, 0.8333, 0.2173], ["Si", 0.0, 0.0, 0.2173], ["Si", 0.1667, 0.3333, 0.2173], ["Si", 0.3333, 0.6667, 0.2173], ["Si", 0.3333, 0.1667, 0.2173], ["Si", 0.5, 0.5, 0.2173], ["Si", 0.6667, 0.8333, 0.2173], ["Si", 0.5, 1.0, 0.2173], ["Si", 0.6667, 0.3333, 0.2173], ["Si", 0.8333, 0.6667, 0.2173], ["Si", 0.8333, 0.1667, 0.2173], ["C", 0.1667, 0.6667, 0.2309], ["C", 0.3333, 0.0, 0.2309], ["C", 0.1667, 0.1667, 0.2309], ["C", 0.3333, 0.5, 0.2309], ["C", 0.5, 0.8333, 0.2309], ["C", 0.5, 0.3333, 0.2309], ["C", 0.6667, 0.6667, 0.2309], ["C", 0.8333, 0.0, 0.2309], ["C", 0.6667, 0.1667, 0.2309], ["C", 0.8333, 0.5, 0.2309], ["C", 0.0, 0.8333, 0.2309], ["C", 0.0, 0.3333, 0.2309], ["H", 0.1667, 0.6667, 0.254], ["H", 0.3333, 0.0, 0.254], ["H", 0.1667, 0.1667, 0.254], ["H", 0.3333, 0.5, 0.254], ["H", 0.5, 0.8333, 0.254], ["H", 0.5, 0.3333, 0.254], ["H", 0.6667, 0.6667, 0.254], ["H", 0.8333, 0.0, 0.254], ["H", 0.6667, 0.1667, 0.254], ["H", 0.8333, 0.5, 0.254], ["H", 0.0, 0.8333, 0.254], ["H", 0.0, 0.3333, 0.254], ["Si", 0.5905, 0.2049, 0.7168], ["Si", 0.9639, 0.9242, 0.8966], ["O", 0.7178, 0.3259, 0.8428], ["O", 0.8265, 0.088, 0.7101], ["B", 0.5732, 0.2147, 0.845], ["B", 0.3548, 0.4888, 0.678], ["O", 0.3035, 0.3132, 0.7488], ["O", 0.5109, 0.0142, 0.965], ["O", 0.6376, 0.8105, 0.6267], ["O", 0.5173, 0.5036, 0.6235], ["Si", 0.0083, 0.3415, 0.9522], ["O", 0.0093, 0.3815, 0.7115], ["O", 0.8097, 0.642, 0.9657], ["O", 0.7133, 0.7533, 0.7623], ["O", 0.3009, 0.932, 0.6706], ["O", 0.1535, 0.8874, 0.8249], ["O", 0.515, 0.8769, 0.6683], ["O", 0.6794, 0.5211, 0.9181], ["O", 0.1468, 0.3345, 0.9659], ["Si", 0.7362, 0.6178, 0.754], ["O", 0.6629, 0.1329, 0.7365], ["O", 0.8317, 0.1749, 0.8691], ["O", 0.8641, 0.3206, 0.6608], ["O", 0.4678, 0.6152, 0.6679], ["B", 0.8274, 0.6137, 0.8079], ["O", 0.1567, 0.6521, 0.6821], ["O", 0.8017, 0.6362, 0.7212], ["Si", 0.1522, 0.54, 0.7074], ["Si", 0.0818, 0.9879, 0.8313], ["Si", 0.3714, 0.2644, 0.8232], ["Si", 0.4458, 0.3076, 0.7588], ["O", 0.4579, 0.8191, 0.9248], ["O", 0.9425, 0.6536, 0.8255], ["Si", 0.24, 0.6443, 0.8608], ["O", 0.169, 0.6435, 0.893], ["B", 0.5475, 0.7688, 0.8658], ["O", 0.1714, 0.6796, 0.8337], ["B", 0.9091, 0.2273, 0.6516], ["O", 0.67, 0.3533, 0.9646], ["O", 0.6604, 0.8978, 0.8742], ["O", 0.6441, 0.5128, 0.6731], ["O", 0.5717, 0.0839, 0.8435], ["O", 0.2016, 0.1574, 0.8288], ["Si", 0.7693, 0.0423, 0.8919], ["Si", 0.6583, 0.5097, 0.6387], ["O", 0.8318, 0.7606, 0.9019], ["O", 0.4092, 0.4292, 0.8276], ["O", 0.0971, 0.1876, 0.7203], ["O", 0.0273, 0.3633, 0.9177], ["B", 0.7017, 0.0403, 0.7243], ["O", 0.1581, 0.8522, 0.9642], ["O", 0.6087, 0.8956, 0.7259], ["O", 0.1355, 0.8346, 0.625], ["O", 0.8452, 0.6156, 0.7784], ["O", 0.1169, 0.087, 0.7652], ["B", 0.2313, 0.7793, 0.7316], ["B", 0.9966, 0.0485, 0.7813], ["O", 0.326, 0.3557, 0.6673], ["B", 0.7011, 0.6597, 0.9127], ["O", 0.0336, 0.8416, 0.6687], ["O", 0.668, 0.9517, 0.7901], ["O", 0.2932, 0.1333, 0.9633], ["B", 0.9141, 0.4602, 0.6532], ["Si", 0.5996, 0.7842, 0.7797], ["O", 0.8023, 0.6501, 0.6248], ["O", 0.4545, 0.7432, 0.7613], ["O", 0.9069, 0.0993, 0.7733], ["B", 0.7967, 0.076, 0.792], ["O", 0.689, 0.0666, 0.9193], ["Si", 0.6685, 0.4958, 0.9523], ["O", 0.8579, 0.1556, 0.6263], ["B", 0.2822, 0.2991, 0.6404], ["B", 0.4776, 0.8366, 0.7396], ["O", 0.5815, 0.4698, 0.7561], ["Si", 0.9859, 0.2213, 0.7037], ["Si", 0.7503, 0.1897, 0.8412], ["O", 0.9884, 0.5122, 0.6275], ["O", 0.5952, 0.6871, 0.9222], ["Si", 0.4377, 0.6616, 0.9329], ["O", 0.0089, 0.9933, 0.9659], ["O", 0.145, 0.8256, 0.7189], ["O", 0.5208, 0.4897, 0.9652], ["O", 0.5747, 0.656, 0.8612], ["O", 0.8905, 0.5464, 0.6719], ["O", 0.9645, 0.9647, 0.806], ["O", 0.9976, 0.204, 0.6689], ["Si", 0.4676, 0.9974, 0.6631], ["O", 0.3113, 0.5232, 0.9168], ["O", 0.4134, 0.7507, 0.861], ["Si", 0.585, 0.9509, 0.9431], ["O", 0.4985, 0.0321, 0.6283], ["O", 0.7118, 0.3703, 0.7119], ["O", 0.322, 0.2049, 0.6277], ["O", 0.6954, 0.5704, 0.8203], ["O", 0.3516, 0.6871, 0.6264], ["O", 0.275, 0.4982, 0.6998], ["Si", 0.7654, 0.5194, 0.6955], ["Si", 0.4942, 0.7467, 0.6476], ["O", 0.1068, 0.967, 0.9167], ["O", 0.0052, 0.4829, 0.9654], ["O", 0.3782, 0.6486, 0.9661], ["O", 0.1788, 0.6338, 0.7368], ["O", 0.5525, 0.1322, 0.6848], ["O", 0.0088, 0.9448, 0.8629], ["O", 0.8242, 0.1809, 0.8117], ["O", 0.6651, 0.8851, 0.9644], ["O", 0.4267, 0.2467, 0.7915], ["O", 0.1936, 0.338, 0.6255], ["B", 0.0884, 0.7402, 0.8274], ["O", 0.4614, 0.2013, 0.7357], ["Si", 0.5569, 0.5824, 0.8298], ["Si", 0.1456, 0.9884, 0.9507], ["Si", 0.1639, 0.4881, 0.8998], ["O", 0.377, 0.8748, 0.7322], ["O", 0.6641, 0.3671, 0.6264], ["O", 0.8636, 0.199, 0.9651], ["Si", 0.1516, 0.8063, 0.684], ["B", 0.0548, 0.8813, 0.6403], ["O", 0.456, 0.2287, 0.8478], ["B", 0.17, 0.1961, 0.7446], ["O", 0.006, 0.9659, 0.6271], ["O", 0.9064, 0.0345, 0.9045], ["O", 0.1889, 0.469, 0.8653], ["O", 0.5384, 0.6888, 0.8081]]}, "structure_after_r2scan": {"lattice_angstrom": [[9.228, 5.328, 0.0], [-9.228, 5.328, 0.0], [0.0, 0.0, 46.34]], "sites_fractional": [["Si", 0.9968, 0.5018, 0.592], ["Si", 0.1612, 0.8334, 0.5904], ["Si", 0.9985, 0.9926, 0.5922], ["Si", 0.168, 0.3333, 0.5907], ["Si", 0.3347, 0.6706, 0.5914], ["Si", 0.3289, 0.1726, 0.5922], ["Si", 0.5002, 0.5008, 0.5883], ["Si", 0.6608, 0.8297, 0.5914], ["Si", 0.4975, 0.0053, 0.593], ["Si", 0.6652, 0.3362, 0.5908], ["Si", 0.8276, 0.6643, 0.5896], ["Si", 0.8356, 0.1646, 0.5918], ["C", 0.1659, 0.6672, 0.5788], ["C", 0.3307, 0.0036, 0.5793], ["C", 0.1611, 0.1636, 0.5777], ["C", 0.3327, 0.5023, 0.5775], ["C", 0.4989, 0.8387, 0.5781], ["C", 0.4972, 0.3314, 0.5767], ["C", 0.6646, 0.6684, 0.576], ["C", 0.8317, 0.996, 0.579], ["C", 0.6678, 0.1683, 0.5795], ["C", 0.8321, 0.4997, 0.577], ["C", 0.9952, 0.8294, 0.5766], ["C", 0.0003, 0.3351, 0.5789], ["Si", 0.1664, 0.6665, 0.5374], ["Si", 0.3331, 0.0011, 0.5377], ["Si", 0.1653, 0.1654, 0.5371], ["Si", 0.3332, 0.5006, 0.5368], ["Si", 0.4999, 0.8347, 0.5373], ["Si", 0.4992, 0.3322, 0.5366], ["Si", 0.6666, 0.6674, 0.5362], ["Si", 0.8332, 0.9987, 0.5376], ["Si", 0.6668, 0.1668, 0.5377], ["Si", 0.8333, 0.4999, 0.5368], ["Si", 0.9987, 0.8325, 0.5366], ["Si", 0.0001, 0.3337, 0.5375], ["C", 0.1667, 0.5, 0.5236], ["C", 0.3333, 0.8333, 0.5236], ["C", 0.1667, 1.0, 0.5236], ["C", 0.3333, 0.3333, 0.5236], ["C", 0.5, 0.6667, 0.5236], ["C", 0.5, 0.1667, 0.5236], ["C", 0.6667, 0.5, 0.5236], ["C", 0.8333, 0.8333, 0.5236], ["C", 0.6667, 1.0, 0.5236], ["C", 0.8333, 0.3333, 0.5236], ["C", 0.0, 0.6667, 0.5236], ["C", 0.0, 0.1667, 0.5236], ["Si", 0.1667, 0.5, 0.4827], ["Si", 0.3333, 0.8333, 0.4827], ["Si", 0.1667, 1.0, 0.4827], ["Si", 0.3333, 0.3333, 0.4827], ["Si", 0.5, 0.6667, 0.4827], ["Si", 0.5, 0.1667, 0.4827], ["Si", 0.6667, 0.5, 0.4827], ["Si", 0.8333, 0.8333, 0.4827], ["Si", 0.6667, 1.0, 0.4827], ["Si", 0.8333, 0.3333, 0.4827], ["Si", 0.0, 0.6667, 0.4827], ["Si", 0.0, 0.1667, 0.4827], ["C", 0.1667, 0.6667, 0.4691], ["C", 0.3333, 0.0, 0.4691], ["C", 0.1667, 0.1667, 0.4691], ["C", 0.3333, 0.5, 0.4691], ["C", 0.5, 0.8333, 0.4691], ["C", 0.5, 0.3333, 0.4691], ["C", 0.6667, 0.6667, 0.4691], ["C", 0.8333, 0.0, 0.4691], ["C", 0.6667, 0.1667, 0.4691], ["C", 0.8333, 0.5, 0.4691], ["C", 0.0, 0.8333, 0.4691], ["C", 0.0, 0.3333, 0.4691], ["Si", 0.1667, 0.6667, 0.4284], ["Si", 0.3333, 0.0, 0.4284], ["Si", 0.1667, 0.1667, 0.4284], ["Si", 0.3333, 0.5, 0.4284], ["Si", 0.5, 0.8333, 0.4284], ["Si", 0.5, 0.3333, 0.4284], ["Si", 0.6667, 0.6667, 0.4284], ["Si", 0.8333, 0.0, 0.4284], ["Si", 0.6667, 0.1667, 0.4284], ["Si", 0.8333, 0.5, 0.4284], ["Si", 0.0, 0.8333, 0.4284], ["Si", 0.0, 0.3333, 0.4284], ["C", 1.0, 0.5, 0.4149], ["C", 0.1667, 0.8333, 0.4149], ["C", 0.0, 0.0, 0.4149], ["C", 0.1667, 0.3333, 0.4149], ["C", 0.3333, 0.6667, 0.4149], ["C", 0.3333, 0.1667, 0.4149], ["C", 0.5, 0.5, 0.4149], ["C", 0.6667, 0.8333, 0.4149], ["C", 0.5, 1.0, 0.4149], ["C", 0.6667, 0.3333, 0.4149], ["C", 0.8333, 0.6667, 0.4149], ["C", 0.8333, 0.1667, 0.4149], ["Si", 1.0, 0.5, 0.374], ["Si", 0.1667, 0.8333, 0.374], ["Si", 0.0, 0.0, 0.374], ["Si", 0.1667, 0.3333, 0.374], ["Si", 0.3333, 0.6667, 0.374], ["Si", 0.3333, 0.1667, 0.374], ["Si", 0.5, 0.5, 0.374], ["Si", 0.6667, 0.8333, 0.374], ["Si", 0.5, 1.0, 0.374], ["Si", 0.6667, 0.3333, 0.374], ["Si", 0.8333, 0.6667, 0.374], ["Si", 0.8333, 0.1667, 0.374], ["C", 0.1667, 0.6667, 0.3604], ["C", 0.3333, 0.0, 0.3604], ["C", 0.1667, 0.1667, 0.3604], ["C", 0.3333, 0.5, 0.3604], ["C", 0.5, 0.8333, 0.3604], ["C", 0.5, 0.3333, 0.3604], ["C", 0.6667, 0.6667, 0.3604], ["C", 0.8333, 0.0, 0.3604], ["C", 0.6667, 0.1667, 0.3604], ["C", 0.8333, 0.5, 0.3604], ["C", 0.0, 0.8333, 0.3604], ["C", 0.0, 0.3333, 0.3604], ["H", 0.1667, 0.6667, 0.3373], ["H", 0.3333, 0.0, 0.3373], ["H", 0.1667, 0.1667, 0.3373], ["H", 0.3333, 0.5, 0.3373], ["H", 0.5, 0.8333, 0.3373], ["H", 0.5, 0.3333, 0.3373], ["H", 0.6667, 0.6667, 0.3373], ["H", 0.8333, 0.0, 0.3373], ["H", 0.6667, 0.1667, 0.3373], ["H", 0.8333, 0.5, 0.3373], ["H", 0.0, 0.8333, 0.3373], ["H", 0.0, 0.3333, 0.3373], ["Si", 0.0023, 0.4995, 0.0006], ["Si", 0.1674, 0.8333, 0.9996], ["Si", 0.0005, 0.9985, 0.0007], ["Si", 0.1662, 0.3324, 0.0013], ["Si", 0.3431, 0.6636, 0.9996], ["Si", 0.3288, 0.1619, 0.9989], ["Si", 0.5021, 0.4977, 0.0004], ["Si", 0.6675, 0.8423, 0.9993], ["Si", 0.5014, 0.0015, 0.0002], ["Si", 0.6683, 0.333, 0.0003], ["Si", 0.8322, 0.6653, 0.0008], ["Si", 0.8403, 0.1723, 0.0003], ["C", 0.1723, 0.6674, 0.0115], ["C", 0.3344, 0.9997, 0.0132], ["C", 0.1668, 0.1661, 0.0138], ["C", 0.3354, 0.4962, 0.0139], ["C", 0.5005, 0.835, 0.0139], ["C", 0.4985, 0.3287, 0.0131], ["C", 0.6665, 0.6711, 0.0129], ["C", 0.8362, 0.0028, 0.0131], ["C", 0.6698, 0.1676, 0.0129], ["C", 0.8352, 0.4998, 0.014], ["C", 0.9996, 0.8308, 0.0138], ["C", 0.0024, 0.3354, 0.0154], ["Si", 0.1681, 0.6671, 0.0536], ["Si", 0.3336, 0.0001, 0.0541], ["Si", 0.1669, 0.1667, 0.0543], ["Si", 0.3338, 0.4991, 0.0545], ["Si", 0.4998, 0.8334, 0.0543], ["Si", 0.4988, 0.3316, 0.0541], ["Si", 0.6664, 0.6681, 0.054], ["Si", 0.8339, 0.0005, 0.0542], ["Si", 0.6674, 0.1671, 0.0541], ["Si", 0.8338, 0.4997, 0.0544], ["Si", 0.9996, 0.8325, 0.0544], ["Si", 0.0, 0.3334, 0.055], ["C", 0.1667, 0.5, 0.0678], ["C", 0.3333, 0.8333, 0.0678], ["C", 0.1667, 1.0, 0.0678], ["C", 0.3333, 0.3333, 0.0678], ["C", 0.5, 0.6667, 0.0678], ["C", 0.5, 0.1667, 0.0678], ["C", 0.6667, 0.5, 0.0678], ["C", 0.8333, 0.8333, 0.0678], ["C", 0.6667, 1.0, 0.0678], ["C", 0.8333, 0.3333, 0.0678], ["C", 0.0, 0.6667, 0.0678], ["C", 0.0, 0.1667, 0.0678], ["Si", 0.1667, 0.5, 0.1087], ["Si", 0.3333, 0.8333, 0.1087], ["Si", 0.1667, 1.0, 0.1087], ["Si", 0.3333, 0.3333, 0.1087], ["Si", 0.5, 0.6667, 0.1087], ["Si", 0.5, 0.1667, 0.1087], ["Si", 0.6667, 0.5, 0.1087], ["Si", 0.8333, 0.8333, 0.1087], ["Si", 0.6667, 1.0, 0.1087], ["Si", 0.8333, 0.3333, 0.1087], ["Si", 0.0, 0.6667, 0.1087], ["Si", 0.0, 0.1667, 0.1087], ["C", 0.1667, 0.6667, 0.1223], ["C", 0.3333, 0.0, 0.1223], ["C", 0.1667, 0.1667, 0.1223], ["C", 0.3333, 0.5, 0.1223], ["C", 0.5, 0.8333, 0.1223], ["C", 0.5, 0.3333, 0.1223], ["C", 0.6667, 0.6667, 0.1223], ["C", 0.8333, 0.0, 0.1223], ["C", 0.6667, 0.1667, 0.1223], ["C", 0.8333, 0.5, 0.1223], ["C", 0.0, 0.8333, 0.1223], ["C", 0.0, 0.3333, 0.1223], ["Si", 0.1667, 0.6667, 0.163], ["Si", 0.3333, 0.0, 0.163], ["Si", 0.1667, 0.1667, 0.163], ["Si", 0.3333, 0.5, 0.163], ["Si", 0.5, 0.8333, 0.163], ["Si", 0.5, 0.3333, 0.163], ["Si", 0.6667, 0.6667, 0.163], ["Si", 0.8333, 0.0, 0.163], ["Si", 0.6667, 0.1667, 0.163], ["Si", 0.8333, 0.5, 0.163], ["Si", 0.0, 0.8333, 0.163], ["Si", 0.0, 0.3333, 0.163], ["C", 1.0, 0.5, 0.1765], ["C", 0.1667, 0.8333, 0.1765], ["C", 0.0, 0.0, 0.1765], ["C", 0.1667, 0.3333, 0.1765], ["C", 0.3333, 0.6667, 0.1765], ["C", 0.3333, 0.1667, 0.1765], ["C", 0.5, 0.5, 0.1765], ["C", 0.6667, 0.8333, 0.1765], ["C", 0.5, 1.0, 0.1765], ["C", 0.6667, 0.3333, 0.1765], ["C", 0.8333, 0.6667, 0.1765], ["C", 0.8333, 0.1667, 0.1765], ["Si", 1.0, 0.5, 0.2173], ["Si", 0.1667, 0.8333, 0.2173], ["Si", 0.0, 0.0, 0.2173], ["Si", 0.1667, 0.3333, 0.2173], ["Si", 0.3333, 0.6667, 0.2173], ["Si", 0.3333, 0.1667, 0.2173], ["Si", 0.5, 0.5, 0.2173], ["Si", 0.6667, 0.8333, 0.2173], ["Si", 0.5, 1.0, 0.2173], ["Si", 0.6667, 0.3333, 0.2173], ["Si", 0.8333, 0.6667, 0.2173], ["Si", 0.8333, 0.1667, 0.2173], ["C", 0.1667, 0.6667, 0.2309], ["C", 0.3333, 0.0, 0.2309], ["C", 0.1667, 0.1667, 0.2309], ["C", 0.3333, 0.5, 0.2309], ["C", 0.5, 0.8333, 0.2309], ["C", 0.5, 0.3333, 0.2309], ["C", 0.6667, 0.6667, 0.2309], ["C", 0.8333, 0.0, 0.2309], ["C", 0.6667, 0.1667, 0.2309], ["C", 0.8333, 0.5, 0.2309], ["C", 0.0, 0.8333, 0.2309], ["C", 0.0, 0.3333, 0.2309], ["H", 0.1667, 0.6667, 0.254], ["H", 0.3333, 0.0, 0.254], ["H", 0.1667, 0.1667, 0.254], ["H", 0.3333, 0.5, 0.254], ["H", 0.5, 0.8333, 0.254], ["H", 0.5, 0.3333, 0.254], ["H", 0.6667, 0.6667, 0.254], ["H", 0.8333, 0.0, 0.254], ["H", 0.6667, 0.1667, 0.254], ["H", 0.8333, 0.5, 0.254], ["H", 0.0, 0.8333, 0.254], ["H", 0.0, 0.3333, 0.254], ["Si", 0.5892, 0.2003, 0.7158], ["Si", 0.973, 0.92, 0.8968], ["O", 0.6976, 0.2821, 0.8382], ["O", 0.8182, 0.0798, 0.7109], ["B", 0.5596, 0.1579, 0.8415], ["B", 0.3554, 0.4851, 0.6779], ["O", 0.2932, 0.2987, 0.7486], ["O", 0.5129, 0.0094, 0.9648], ["O", 0.638, 0.8075, 0.6265], ["O", 0.5164, 0.4997, 0.6234], ["Si", 0.0105, 0.3412, 0.9523], ["O", 0.0109, 0.3697, 0.7121], ["O", 0.8099, 0.6395, 0.9658], ["O", 0.7083, 0.7386, 0.7618], ["O", 0.3026, 0.9229, 0.6716], ["O", 0.1593, 0.8713, 0.8258], ["O", 0.5183, 0.8732, 0.6684], ["O", 0.6821, 0.5176, 0.9182], ["O", 0.1482, 0.3343, 0.9661], ["Si", 0.732, 0.6061, 0.7523], ["O", 0.6555, 0.1272, 0.7367], ["O", 0.8373, 0.1716, 0.8702], ["O", 0.8736, 0.3223, 0.6611], ["O", 0.4686, 0.6116, 0.6679], ["B", 0.8425, 0.5993, 0.8047], ["O", 0.1522, 0.6415, 0.6823], ["O", 0.7978, 0.6307, 0.7196], ["Si", 0.1508, 0.5302, 0.7076], ["Si", 0.0869, 0.9719, 0.8311], ["Si", 0.3754, 0.2374, 0.8229], ["Si", 0.4401, 0.299, 0.7571], ["O", 0.4622, 0.8155, 0.9243], ["O", 0.965, 0.6289, 0.8191], ["Si", 0.2576, 0.6348, 0.8601], ["O", 0.1839, 0.6398, 0.8915], ["B", 0.5687, 0.7616, 0.8651], ["O", 0.1943, 0.6721, 0.8324], ["B", 0.9081, 0.2217, 0.6516], ["O", 0.6698, 0.3508, 0.9648], ["O", 0.6766, 0.8909, 0.875], ["O", 0.6392, 0.5013, 0.6725], ["O", 0.5793, 0.0399, 0.8436], ["O", 0.2022, 0.1432, 0.8271], ["Si", 0.7791, 0.0372, 0.8927], ["Si", 0.6573, 0.5045, 0.6382], ["O", 0.8407, 0.758, 0.9031], ["O", 0.4419, 0.3995, 0.835], ["O", 0.0868, 0.1664, 0.7201], ["O", 0.0327, 0.3632, 0.9176], ["B", 0.6951, 0.0329, 0.7256], ["O", 0.1603, 0.8505, 0.9645], ["O", 0.6041, 0.889, 0.7294], ["O", 0.138, 0.8342, 0.6251], ["O", 0.8439, 0.5992, 0.7751], ["O", 0.1152, 0.0656, 0.7642], ["B", 0.2276, 0.7693, 0.7326], ["B", 0.9938, 0.019, 0.7804], ["O", 0.3242, 0.3517, 0.6672], ["B", 0.7074, 0.6573, 0.913], ["O", 0.0359, 0.8381, 0.6688], ["O", 0.6669, 0.9144, 0.7959], ["O", 0.2964, 0.1328, 0.9635], ["B", 0.9177, 0.4593, 0.6527], ["Si", 0.5906, 0.7539, 0.7813], ["O", 0.8011, 0.6467, 0.6249], ["O", 0.4484, 0.7317, 0.7641], ["O", 0.8947, 0.0587, 0.7728], ["B", 0.7961, 0.0386, 0.794], ["O", 0.696, 0.0597, 0.9196], ["Si", 0.6696, 0.4933, 0.9524], ["O", 0.8528, 0.1519, 0.6264], ["B", 0.2809, 0.2958, 0.6402], ["B", 0.4725, 0.8287, 0.743], ["O", 0.5751, 0.4607, 0.754], ["Si", 0.9796, 0.207, 0.704], ["Si", 0.7537, 0.1635, 0.8409], ["O", 0.9905, 0.5115, 0.6271], ["O", 0.6009, 0.6859, 0.9217], ["Si", 0.443, 0.6591, 0.9332], ["O", 0.0126, 0.9918, 0.9656], ["O", 0.1437, 0.8162, 0.719], ["O", 0.5229, 0.4897, 0.9652], ["O", 0.6059, 0.6574, 0.8591], ["O", 0.8895, 0.5435, 0.6711], ["O", 0.9685, 0.9394, 0.8055], ["O", 0.9895, 0.189, 0.6692], ["Si", 0.4682, 0.9911, 0.6627], ["O", 0.3179, 0.5181, 0.9174], ["O", 0.4314, 0.7345, 0.8607], ["Si", 0.5877, 0.946, 0.9433], ["O", 0.4959, 0.0256, 0.6282], ["O", 0.714, 0.3653, 0.7114], ["O", 0.3216, 0.2027, 0.6274], ["O", 0.7207, 0.5645, 0.8202], ["O", 0.3522, 0.6844, 0.6266], ["O", 0.278, 0.4952, 0.7002], ["Si", 0.7631, 0.5124, 0.6944], ["Si", 0.4956, 0.7429, 0.6474], ["O", 0.1166, 0.9652, 0.9167], ["O", 0.0061, 0.4817, 0.9654], ["O", 0.3814, 0.6488, 0.9661], ["O", 0.1761, 0.6236, 0.7369], ["O", 0.5549, 0.1281, 0.6839], ["O", 0.0146, 0.9346, 0.8628], ["O", 0.835, 0.1494, 0.8131], ["O", 0.6663, 0.8798, 0.9646], ["O", 0.4283, 0.2408, 0.7898], ["O", 0.191, 0.3344, 0.6257], ["B", 0.1046, 0.7247, 0.8255], ["O", 0.4561, 0.1962, 0.7332], ["Si", 0.575, 0.5609, 0.8303], ["Si", 0.1504, 0.9876, 0.9509], ["Si", 0.1725, 0.4828, 0.8997], ["O", 0.3716, 0.867, 0.736], ["O", 0.6644, 0.363, 0.626], ["O", 0.8656, 0.1984, 0.965], ["Si", 0.1507, 0.7982, 0.6842], ["B", 0.0565, 0.8795, 0.6404], ["O", 0.4319, 0.1516, 0.8427], ["B", 0.1628, 0.1767, 0.7441], ["O", 0.007, 0.9639, 0.6273], ["O", 0.9198, 0.034, 0.9045], ["O", 0.1999, 0.4586, 0.8656], ["O", 0.5235, 0.6324, 0.8058]]}, "definitions": "The barrier for holes is the channel's valence edge less the insulator's, and that for electrons is the insulator's conduction edge less the channel's. By our own rule, the glass's valence edge passes over one filled level for every 20 anions, which in oxides usually puts it 0.2 to 0.7 eV under the highest, and with nitrogen can put it further. Its conduction edge passes over up to as many empty levels that are spread over fewer than ten atoms.", "run_times": ["r²SCAN and HSE06 on the channel's crystal (8 atoms): 8 s on 16 vCPUs (Intel Xeon).", "melt, quench and vibrations of the glass with PET-MAD, 6 runs (126 atoms): 2,717 to 3,313 s each on 4 vCPUs (AMD EPYC).", "r²SCAN relaxation of the glass in the DFT code, 6 runs (126 atoms): 132 to 753 s each on 16 vCPUs (AMD EPYC, Intel Xeon).", "levels of the glass in the DFT code, once with HSE06 and twice with dielectric-dependent PBE0, 6 runs (126 atoms): 256 to 640 s each on 16 vCPUs (AMD EPYC, Intel Xeon).", "melt and quench of the insulator on the channel with PET-MAD, 10 runs (292 atoms): 776 to 1,796 s each on 16 vCPUs (AMD EPYC, Intel Xeon).", "r²SCAN relaxation of the stack in the DFT code, 10 runs (388 atoms): 142 to 260 s each on 16 vCPUs (AMD EPYC, Intel Xeon)."]}